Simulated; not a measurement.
{"formula": "K3Cu3Th2S7", "space_group": "Cmcm", "property": "the gap and the moments in a hybrid functional", "method": {"name": "a hybrid functional, starting from the crystal as relaxed in r²SCAN", "program": "dft", "settings": {"hybrid": "PBE0"}, "run_in": "PBE0", "as_run": ["The DFT code calculated the crystal as relaxed in r²SCAN, with no atom moved, in PBE0, which has 25% exact exchange at every range, with the rest of exchange and correlation from PBE."], "in_general": "Bands and any moments are made self-consistent in the hybrid from the ground state's magnetic order, with atoms held and without spin–orbit coupling. The less a crystal screens, the more exact exchange it needs. In our tests against 125 nonmagnetic solids' measured gaps, HSE06 was mostly nearer where PBE0 gave under 5 eV, which averaged 0.5 too wide. PBE0 was nearer above. Beyond 6.5 eV both fell short. The DFT code gives the levels and the moments, and our own scripts find the band edges among them.", "caveats": ["Its structure was published in Pbcn, which lies within 0.1 Å of Cmcm, the group used here."]}, "notes": ["The DFT code calculated the crystal as relaxed in r²SCAN, with no atom moved, in PBE0, which has 25% exact exchange at every range, with the rest of exchange and correlation from PBE."], "values": {"band_gap_by_PBE0_in_eV": 3.04}, "structure": {"cell": {"a": 4.057, "b": 14.172, "c": 24.698}, "sites": [["K", "4c", 0, 0.0693, 0.25], ["K", "8f", 0, 0.454, 0.5618], ["Cu", "4c", 0, 0.3417, 0.25], ["Cu", "8f", 0, 0.2627, 0.0372], ["Th", "8f", 0, 0.1904, 0.6418], ["S", "4c", 0, 0.7496, 0.25], ["S", "8f", 0, 0.1427, 0.532], ["S", "8f", 0, 0.1819, 0.1196], ["S", "8f", 0, 0.4346, 0.1728]], "relaxed_in": "r²SCAN", "starting_structure": "a calculated one from the Materials Project"}, "notes_on_the_results": {"notes": ["Band gap (PBE0): 3.04 eV, direct, at the zone-boundary point k = (0, 1, 0). r²SCAN's own gap is 1.61 eV, and direct. Here k is in the reciprocal axes of the conventional cell."]}, "run_times": {"this_calculation": ["PBE0 single point with band energies (30 atoms, 20 k-points, bands at 2 k-points): 1.8 min on 32 vCPUs (Intel Xeon)."]}}